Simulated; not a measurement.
{"film": "amorphous Zr₂Al₂O₇", "guest": "Ti", "charge": "+3", "method": "Plane-wave PAW DFT in our DFT code, at Γ, in fixed periodic cells with one added atom of the guest. Many starts were proposed by a learned potential, and r²SCAN found every structure here, with a cutoff of 330 eV, coarse grids and a held total spin. Energies are single points at those structures, with a free spin and the program's search for lower electronic states, in r²SCAN, r²SCAN+rVV10 and PBEsol at 570 eV, and in HSE06 and DD-PBE0 at 510 eV. (The cutoffs are smooth, and the program's warnings quote their upper ends, 10% higher.) Another method may prefer another site, spin or path than r²SCAN's. DD-PBE0 is PBE0 with 1/ε∞ of exact exchange, here 0.26. A full shell with a wide gap was tested for a magnetic state only in r²SCAN. There is no spin–orbit coupling, and no thermal or zero-point term. A cell's highest filled and lowest empty Kohn–Sham levels are given where they lie at the guest, shifted for its images, which can put them outside the gap.", "cells": "The film is modelled by 6 periodic cells, with no surface, which were chosen from 8 for a low energy and a wide gap. First the learned potential PET-MAD-S 1.6 quenched them from the melt at a median rate of about 60 K/ps, with springs to keep hot anions from pairing. r²SCAN, in an earlier build of our DFT code, then aged each by keeping whichever of over 100 local disturbances lowered it, and r²SCAN+rVV10 relaxed it to zero stress. This record uses 2 of them.", "check_against_measurements": "This film and charge haven't been checked. In the method's main check, which it missed, singly charged ions' barriers in SiO₂ and As₂Se₃ were about a quarter too low. Six looser comparisons were from 56% too low to 31% too high, and four disputed or doubtful measurements were missed by factors of 2 to 9.", "known_errors": "Cells' barriers scatter by a median 21% of their mean. A missed chain leaves a barrier too high, and a missed site too low. Searched twice as hard from another seed, 11 barriers under 2.8 eV moved by a mean of 7% (37% at worst). Higher ones are usually too high: 11 moved by a mean of 12% (39% at worst), mostly downwards. The RPA, at r²SCAN's structures, differed from 113 full shells' barriers by a mean of 4%, and VASP's r²SCAN from 14 barriers by 1%. In cells four times as large, 9 barriers at charge +1 moved by a mean of 1.4%, and 3 other saddles weren't found again. Real films have rarer and deeper traps, and other defects, than a few small cells do.", "film_alone": {"atoms_in_a_cell": {"Al": 20, "O": 70, "Zr": 20}, "density_g_per_cm3": 4.74, "r²SCAN_permittivity_at_Γ_as_a_median_of_three_cells": {"static": 15.85, "optical": 3.91}, "gap_at_Γ_eV": {"r²SCAN": 4.27, "r²SCAN+rVV10": 4.26, "PBEsol": 3.74, "HSE06": 5.4, "DD-PBE0": 6.26}}, "definitions": "A cell's barrier is the highest top on the lowest chain of hops found that takes the guest from its lowest site to a site at least 10 Å away, and counts from the lowest site. The search, in r²SCAN, pulled the guest from the low sites in many directions, ran elastic bands between some of them, converged the saddles that mattered, and relaxed to both sides of each. The other methods were run only at the first site and r²SCAN's one or two highest tops, so they can miss their own highest. It's that atom's own barrier, with no field and no other defect. The charge is the whole cell's, and the barrier has no correction for its images. The film's strain energy is that of its atoms as they stand, with the guest taken away, over the untouched film. Its lasting change compares the last site with the first, each emptied and relaxed. Two of the film's atoms count as bonded up to 0.33 Å over their covalent radii's sum, unless both are Si, Ge, B or P and they share two or more N, O or C neighbours. A bond is listed as broken or made only if their distance also changes by over 0.5 Å, and a metal's contacts with metals, Si or Ge aren't listed.", "this_charge's_mean_energy_over_the_stablest_at_mid-gap_eV": {"HSE06": 0.11}, "methods_spread_percent_of_r²SCAN's": 6, "methods_agree_on_the_cells'_order": true, "rates": {"about": "log₁₀ of the rate a second of such a move, from each method's mean barrier, with an assumed prefactor of 10¹³ a second, no field, and the film and the charge unchanged. An error of 0.2 eV is 1.5 powers of ten at 400 °C.", "100 °C": {"r²SCAN": -36.7, "r²SCAN+rVV10": -37.2, "PBEsol": -34.1, "HSE06": -37.0, "DD-PBE0": -37.2, "r²SCAN's_slowest_and_fastest_cells": [-38.6, -34.8]}, "400 °C": {"r²SCAN": -14.6, "r²SCAN+rVV10": -14.9, "PBEsol": -13.1, "HSE06": -14.7, "DD-PBE0": -14.9, "r²SCAN's_slowest_and_fastest_cells": [-15.6, -13.5]}}, "by_cell": {"cell 1": {"search": "8 paths that a learned potential proposed, 284 pulls and 11 bands met 198 sites and 39 converged saddles, in 13,777 force calls, of which the last 4,854 gained little or nothing.", "r²SCAN": {"first_site": {"film's_bonds_changed": {"made": {"Al–O": 1, "Zr–O": 1}}, "neighbours_Å": "O 1.87, O 2.00, O 2.02, O 2.03, O 2.11, O 2.13", "guest's_Bader_charge_e": 2.0, "cell's_moment_μB": 1.0, "guest's_Hirshfeld_moment_μB": 0.68, "highest_filled_level": {"over_the_film's_valence_edge_eV": 1.82, "share_on_the_guest": 0.62}, "film's_strain_energy_eV": 5.22, "atoms_within_3.6_Å_of_the_guest_xyz": "O -1.83 -0.37 -0.11; O -0.21 0.43 -1.94; O 1.24 -1.57 -0.27; O 0.01 -0.54 1.96; O 1.84 0.91 -0.50; O -0.22 1.93 0.87; Al 0.98 -1.97 1.45; Zr 0.44 2.40 -1.35; Al 0.50 1.32 2.41; Zr -2.24 0.64 -2.04; O 2.24 0.95 2.16; O -1.64 2.56 -1.29; Zr -2.08 -2.13 1.44; Zr 3.09 -0.81 -1.11; O -0.22 -3.17 1.38; O -0.17 -1.95 -3.02"}, "highest_top": {"distance_from_the_lowest_site_Å": 6.8, "film's_bonds_changed_since_then": {"broken": {"Al–O": 4, "Zr–O": 4}, "made": {"Al–O": 3, "Zr–O": 1}}, "neighbours_Å": "O 1.89, O 1.93, O 1.97, O 2.06, O 2.61, O 2.71", "guest's_Bader_charge_e": 1.94, "cell's_moment_μB": 1.0, "guest's_Hirshfeld_moment_μB": 0.75, "highest_filled_level": {"over_the_film's_valence_edge_eV": 1.26, "share_on_the_guest": 0.66}, "lowest_empty_level": {"over_the_film's_valence_edge_eV": 2.36, "share_on_the_guest": 0.62}, "film's_strain_energy_eV": 6.33, "atoms_within_3.6_Å_of_the_guest_xyz": "O -1.89 0.08 0.12; O 0.29 -0.04 1.90; O 1.48 1.29 0.12; O 0.59 0.26 -1.96; O -1.07 -1.62 -1.74; O 0.90 -2.47 0.65; Zr 2.51 -0.39 -1.05; Zr -1.61 -0.16 2.40; Al -2.35 -0.23 -1.73; O 2.87 -0.72 0.98; Al 0.86 3.08 0.10; Zr 2.12 1.02 2.20; Al 0.25 -1.18 -2.99; O -1.73 1.31 -2.41; O 1.61 -2.03 -2.02; Al -0.01 1.75 -2.84; O -1.88 -2.07 1.94; Zr 0.05 -3.34 -1.06; O 0.75 3.01 -1.73; O 0.93 2.81 1.98"}, "hops": [{"top_eV": 2.41, "top_is": "the highest point of a pull or a band, as no saddle converged", "neighbours_at_the_top_Å": "O 1.89, O 1.89, O 1.90, O 1.99, O 2.34, O 2.86", "next_site_eV": 1.79, "neighbours_there_Å": "O 1.90, O 1.92, O 1.95, O 2.05, O 2.24, O 2.37", "guest_moves_Å": 2.5, "film's_largest_move_Å": 1.2, "lesser_sites_passed": 2}, {"top_eV": 2.69, "neighbours_at_the_top_Å": "O 1.80, O 1.83, O 2.02, O 2.26, O 2.58, O 2.73", "next_site_eV": 1.31, "neighbours_there_Å": "O 1.84, O 2.03, O 2.05, O 2.09, O 2.32, O 2.38, O 2.80", "guest_moves_Å": 2.7, "film's_largest_move_Å": 1.3, "lesser_sites_passed": 1}, {"top_eV": 2.72, "top_is": "the highest point of a pull or a band, as no saddle converged", "neighbours_at_the_top_Å": "O 1.93, O 1.93, O 2.09, O 2.28, O 2.30, O 2.52, O 2.55", "next_site_eV": 1.79, "neighbours_there_Å": "O 1.95, O 2.07, O 2.09, O 2.13, O 2.13, O 2.19", "guest_moves_Å": 0.6, "film's_largest_move_Å": 0.8}, {"top_eV": 3.54, "neighbours_at_the_top_Å": "O 1.89, O 1.93, O 1.97, O 2.06, O 2.61, O 2.71", "next_site_eV": 2.27, "neighbours_there_Å": "O 1.94, O 1.94, O 2.01, O 2.12, O 2.26, O 2.28, Zr 2.65, O 2.81", "guest_moves_Å": 2.8, "film's_largest_move_Å": 1.4, "lesser_sites_passed": 2}, {"top_eV": 3.03, "neighbours_at_the_top_Å": "O 1.87, O 1.90, O 2.02, O 2.38, O 2.50, O 2.55", "next_site_eV": 1.88, "neighbours_there_Å": "O 1.82, O 1.94, O 1.94, O 2.11, O 2.22", "guest_moves_Å": 1.5, "film's_largest_move_Å": 1.1, "lesser_sites_passed": 1}, {"top_eV": 3.45, "neighbours_at_the_top_Å": "O 1.80, O 1.85, O 2.11, O 2.15, O 2.85", "next_site_eV": 1.69, "neighbours_there_Å": "O 1.85, O 1.94, O 1.98, O 2.01, O 2.10", "guest_moves_Å": 3.8, "film's_largest_move_Å": 2.9, "lesser_sites_passed": 3}], "film's_bonds_changed_at_the_end": {"broken": {"Al–O": 9, "Zr–O": 11}, "made": {"Al–O": 10, "Zr–O": 7}}, "lasting_change_in_the_film_eV": 1.06}}, "cell 2": {"search": "9 paths that a learned potential proposed, 435 pulls and 17 bands met 210 sites and 42 converged saddles, in 18,167 force calls, of which the last 5,163 gained little or nothing. It had gone on from a lower site that was found after it first ended.", "r²SCAN": {"lowest_site": {"film's_bonds_changed": {"broken": {"Al–O": 4, "Zr–O": 9}, "made": {"Al–O": 4, "Zr–O": 8}}, "neighbours_Å": "O 1.90, O 1.98, O 2.09, O 2.13, O 2.15, O 2.15", "guest's_Bader_charge_e": 2.04, "cell's_moment_μB": 1.0, "guest's_Hirshfeld_moment_μB": 0.81, "highest_filled_level": {"over_the_film's_valence_edge_eV": 2.28, "share_on_the_guest": 0.74}, "lowest_empty_level": {"over_the_film's_valence_edge_eV": 3.55, "share_on_the_guest": 0.39}, "film's_strain_energy_eV": 5.91, "atoms_within_3.6_Å_of_the_guest_xyz": "O 0.99 1.07 -1.21; O -1.38 1.32 0.52; O -0.63 -1.56 1.24; O 1.73 -1.21 -0.27; O -1.48 -0.08 -1.56; O 1.16 0.24 1.80; Al -2.54 1.10 -0.79; Zr 0.71 -2.89 0.49; Zr 2.76 0.11 -1.83; Zr 0.28 -1.20 3.20; Al -1.27 -0.70 -3.16; Zr 3.16 -0.74 1.24; Al 1.36 2.69 -1.82; Zr -1.73 1.96 2.36; O 3.27 1.26 0.62"}, "highest_top": {"distance_from_the_lowest_site_Å": 6.7, "film's_bonds_changed_since_then": {"broken": {"Al–O": 6, "Zr–O": 10}, "made": {"Al–O": 5, "Zr–O": 11}}, "neighbours_Å": "O 1.83, O 1.85, O 1.91, O 1.99, O 2.51", "guest's_Bader_charge_e": 1.99, "cell's_moment_μB": 1.0, "guest's_Hirshfeld_moment_μB": 0.59, "highest_filled_level": {"over_the_film's_valence_edge_eV": 1.58, "share_on_the_guest": 0.52}, "lowest_empty_level": {"over_the_film's_valence_edge_eV": 3.04, "share_on_the_guest": 0.4}, "film's_strain_energy_eV": 7.07, "atoms_within_3.6_Å_of_the_guest_xyz": "O -0.95 1.49 -0.49; O 0.32 -1.02 -1.51; O -0.40 -1.12 1.49; O 0.74 1.14 1.45; O 2.44 0.55 -0.25; Al -0.31 0.30 2.59; Zr 1.08 2.28 -0.78; O -1.29 -2.65 -0.95; Al -1.23 -1.31 -2.58; O -3.02 -1.05 0.29; O 2.23 -2.18 0.78; Al 2.52 1.34 1.50; Zr 0.90 -3.00 -0.81; O 1.37 1.35 -2.67; O -1.98 0.85 2.49; O -2.52 -0.15 -2.27; Zr -1.80 -2.79 1.17; Zr 1.83 -0.75 -2.95"}, "hops": [{"top_eV": 3.55, "neighbours_at_the_top_Å": "O 1.89, O 1.93, O 1.95, O 2.02, O 2.07, O 2.42, Zr 2.62", "next_site_eV": 2.2, "neighbours_there_Å": "O 1.93, O 1.94, O 1.97, O 2.00, O 2.15, O 2.66", "guest_moves_Å": 2.4, "film's_largest_move_Å": 3.5, "lesser_sites_passed": 8}, {"top_eV": 2.68, "neighbours_at_the_top_Å": "O 1.93, O 1.97, O 1.98, O 2.02, O 2.09, O 2.75", "next_site_eV": 1.97, "neighbours_there_Å": "O 2.00, O 2.02, O 2.03, O 2.05, O 2.05, O 2.27", "guest_moves_Å": 1.6, "film's_largest_move_Å": 1.1, "lesser_sites_passed": 2}, {"top_eV": 2.58, "neighbours_at_the_top_Å": "O 1.99, O 2.03, O 2.06, O 2.10, O 2.14, O 2.21", "next_site_eV": 1.57, "neighbours_there_Å": "O 1.93, O 1.95, O 1.98, O 2.01, O 2.12", "guest_moves_Å": 2.1, "film's_largest_move_Å": 1.3, "lesser_sites_passed": 2}, {"top_eV": 2.06, "neighbours_at_the_top_Å": "O 1.91, O 2.00, O 2.05, O 2.08, O 2.41, O 2.51, O 2.54", "next_site_eV": 1.58, "neighbours_there_Å": "O 1.96, O 1.97, O 2.01, O 2.08, O 2.14, O 2.23", "guest_moves_Å": 1.0, "film's_largest_move_Å": 0.9, "lesser_sites_passed": 1}, {"top_eV": 3.82, "neighbours_at_the_top_Å": "O 1.83, O 1.85, O 1.91, O 1.99, O 2.51", "next_site_eV": 1.47, "neighbours_there_Å": "O 1.89, O 1.96, O 2.00, O 2.07, O 2.14, O 2.19", "guest_moves_Å": 4.2, "film's_largest_move_Å": 2.2, "lesser_sites_passed": 6}, {"top_eV": 3.4, "neighbours_at_the_top_Å": "O 1.83, O 1.92, O 2.02, O 2.34, O 2.35, O 2.73", "next_site_eV": 3.01, "neighbours_there_Å": "O 1.99, O 2.01, O 2.02, O 2.08, O 2.13, O 2.23", "guest_moves_Å": 3.2, "film's_largest_move_Å": 0.9, "lesser_sites_passed": 1}], "film's_bonds_changed_at_the_end": {"broken": {"Al–O": 10, "Zr–O": 11}, "made": {"Al–O": 9, "Zr–O": 15}}, "lasting_change_in_the_film_eV": -0.21}}}, "doubts": ["Some of these results are doubtful; see the notes after them."], "notes_on_the_results": {"doubts": ["In cell 1 the guest leaves the film damaged, so a lower way probably exists, which may be a collective one."]}, "run_times": ["further relaxations at one charge, in r²SCAN at the searches' cutoff, in our DFT code, 2 runs (111 atoms): 109 to 119 s each on one H100.", "a stretch of the search for hops, in r²SCAN at the searches' cutoff, in our DFT code, 9 runs (111 atoms): 639 to 2,893 s each on one H100.", "searches for saddles and their ends with a learned potential, and not DFT, 8 runs (111 atoms): 298 to 851 s each on one shared H100.", "saddles from proposed paths, in r²SCAN at the searches' cutoff, in our DFT code, 4 runs (111 atoms): 141 to 338 s each on one H100.", "relaxations of the film with the guest taken out, in r²SCAN at the searches' cutoff, in our DFT code, 4 runs (110 atoms): 279 to 399 s each on 4 vCPUs (AMD EPYC 9755).", "single points in r²SCAN, with the search for lower states, in our DFT code, 10 runs (110 to 111 atoms): 62 to 695 s each on 8 vCPUs (AMD EPYC 9755).", "single points in r²SCAN, then r²SCAN+rVV10, then PBEsol, with the search for lower states, in our DFT code, 5 runs (111 atoms): 221 to 472 s each on 8 vCPUs (AMD EPYC 9755).", "single points in HSE06, then DD-PBE0, with the search for lower states, in our DFT code, 5 runs (111 atoms): 32 to 44 s each on one H100.", "bands that could complete a lower chain, in r²SCAN at the searches' cutoff, in our DFT code, 2 runs (111 atoms): 106 to 110 s each on one H100."]}